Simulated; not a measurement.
{"formula": "InTe", "space_group": "P-6m2", "property": "quasiparticle band gap", "method": {"name": "G₀W₀ from r²SCAN, without phonons or spin–orbit coupling, but for the values that name the coupling", "program": "dft", "known_error": "In our tests on 16 semiconductors with heavy atoms, none an oxide, G₀W₀ from r²SCAN missed the measured band gap by 0.2 eV on average without spin–orbit coupling, and by 0.13 with it."}, "notes": ["For the gap with spin–orbit coupling, each band edge is moved as the coupling moves it in r²SCAN.", "The DFT code gives the quasiparticle levels, and our own scripts extrapolate them in plane waves and k-points and interpolate them onto a denser mesh of k-points."], "values": {"band_gap_eV": 1.26, "gap_type": "direct", "valence_top_at": "Γ", "conduction_bottom_at": "Γ", "least_direct_gap_eV": 1.26, "numerical_error_eV": 0.07, "quasiparticle_weight_at_valence_top": 0.77, "quasiparticle_weight_at_conduction_bottom": 0.79, "gap_between_the_same_states_in_r²SCAN_eV": 0.78, "gap_between_the_same_states_with_bare_exchange_eV": 5.2, "band_gap_with_spin_orbit_eV": 1.17, "least_direct_gap_with_spin_orbit_eV": 1.17}, "measured": ["Measured on InTe (tetragonal TlSe-type, I4/mcm): band gap 0.4 eV (77 K, scanning tunnelling spectroscopy).", "Measured on InTe (I4/mcm): band gap 0.22 eV (polycrystal, optical absorption)."], "structure": {"cell": {"a": 4.312, "c": 17.774}, "sites": [["In", "2g", 0, 0, 0.0782], ["In", "2h", "1/3", "2/3", 0.4218], ["Te", "2g", 0, 0, 0.3443], ["Te", "2i", "2/3", "1/3", 0.1558]], "relaxed_in": "r²SCAN+rVV10", "starting_structure": "a guess, made by putting other elements into another crystal's structure, and relaxing or resizing it with learned potentials"}, "ground_state": {"method": "r²SCAN+rVV10", "program": "dft", "energy_above_hull_meV_per_atom": 0, "band_gap_eV": 0.75, "band_gap_with_spin_orbit_eV": 0.66, "magnetic_order": "none"}, "notes_on_the_results": {"notes": ["G₀W₀ starts from r²SCAN without rVV10, whose gap on this structure is 0.78 eV.", "On 54 k-points, with the screening and the empty bands cut off at 100 eV, G₀W₀'s gap is an unconverged 1.23 eV. Extrapolating the mesh, from 25 and 54 points, changes that by +0.05 eV. Extrapolating the basis, by runs with harder PAW files and cutoffs of up to 260 eV on a coarser mesh, and by a remainder that is fitted to higher cutoffs in small cells, changes it by −0.02 eV. The numerical error is about ±0.07 eV, mostly from the basis."]}, "run_times": {"this_property": ["G₀W₀@r²SCAN quasiparticle energies with their ground state, 4 runs (8 atoms): from 15 s (4 k-points, 708 bands, 100 eV screening cutoff) to 76 s (25 k-points, 708 bands, 100 eV screening cutoff) on 4 vCPUs (Intel Xeon), summing to 2.9 min.", "G₀W₀@r²SCAN quasiparticle energies with their ground state, 2 runs (8 atoms): 66 s (54 k-points, 708 bands, 100 eV screening cutoff) and 78 s (4 k-points, 2,798 bands, 260 eV screening cutoff) on 16 vCPUs (Intel Xeon).", "r²SCAN+rVV10 single point with band energies (8 atoms, 98 k-points, bands at 14 k-points): 14 s on 4 vCPUs (Intel Xeon).", "r²SCAN single point, 2 runs (8 atoms): 11 s (54 k-points) and 14 s (243 k-points) on 4 vCPUs (AMD EPYC).", "r²SCAN single point with band energies, 2 runs (8 atoms, 98 k-points): 12 s (bands at 11 k-points) and 27 s (bands at 62 k-points) on 4 vCPUs (AMD EPYC).", "r²SCAN+SOC single point with band energies (8 atoms, 98 k-points, with a search for the band edges over many further k-points): 17 s on 16 vCPUs (Intel Xeon).", "Together these used 60 vCPU-minutes."]}}